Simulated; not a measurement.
{"formula": "RhCuZnIn", "space_group": "F-43m", "property": "orbital make-up of the electronic states", "method": {"name": "r²SCAN, with Löwdin's projections of the states", "program": "our DFT code", "known_error": "In our tests on 61 crystals, our DFT code and VASP agreed within 0.05 eV on a centre and 1 point on a share nine times in ten, but another choice of orbitals often changes a share by 10 to 60% of itself, and typically moves a centre by 0.1 eV, or by 0.3 for an early metal's d and 0.7 for a metal's p."}, "notes": ["Our DFT code projects the states on free atoms' orbitals, made orthogonal by Löwdin's method, and our own script averages over energy, so counts and shares are approximate.", "A shell's centre is the mean energy of the middle 80% of its filled states, over all its element's atoms, and its marks are the means around their 10% and 90% points. Its count includes its share of the bonds, so a formally empty shell has one too.", "In our tests against measurement (in arXiv:1505.05245 and arXiv:2007.11150), r²SCAN put the d states of Zn and Cd 1.6 to 3.2 eV too high.", "Energies are from the Fermi level, and states are counted down to −12 eV, or −17 for Zn 3d, In 5s and In 5p. A shell may have gaps between its marks, so its centre is a mean and needn't be a level. Weight in a distant band can pull a mark far out, and the centre too.", "Densities of states are of both spins, and are converged to about 5%, except beside narrow peaks and in dips. Those at the Fermi level are averaged over about 0.1 eV, so beside a steep edge they take in its tail.", "The rest of the states lies in shells that aren't named, such as most elements' outer s, or in no orbital, as between the atoms. Most metals' empty p shells aren't projected on, so their neighbours' counts and shares take in part of that weight.", "These states are calculated without spin–orbit coupling, which would split In 5p."], "values": {"filled_shells": {"Rh 4d": {"electrons_per_atom": 8.7, "centre_eV": -2.38, "lower_mark_eV": -4.6, "upper_mark_eV": -1.0}, "Cu 3d": {"electrons_per_atom": 9.8, "centre_eV": -3.37, "lower_mark_eV": -4.3, "upper_mark_eV": -2.4}, "Zn 3d": {"electrons_per_atom": 10.0, "centre_eV": -7.55, "lower_mark_eV": -7.8, "upper_mark_eV": -7.1}, "In 5s": {"electrons_per_atom": 1.2, "centre_eV": -6.85, "lower_mark_eV": -9.1, "upper_mark_eV": -3.0}, "In 5p": {"electrons_per_atom": 2.7, "centre_eV": -3.86, "lower_mark_eV": -7.4, "upper_mark_eV": -0.7}}, "states_at_the_fermi_level_per_eV_per_atom": 0.39, "mean_states_per_eV_per_atom_in_ranges_from_the_fermi_level": {"−1.5 to 0 eV": 0.42, "−0.3 to 0 eV": 0.43, "0 to 0.3 eV": 0.36, "0 to 1.5 eV": 0.3}, "shares_at_the_fermi_level_percent": {"Rh 4d": 41, "In 5p": 28, "Cu 3d": 6, "In 5s": 4, "Zn 3d": 1, "the rest": 19}, "states_at_the_fermi_level_per_eV_per_atom_of_its_element": {"Rh 4d": 0.65, "Cu 3d": 0.099, "Zn 3d": 0.01, "In 5s": 0.062, "In 5p": 0.44}}, "structure": {"cell": {"a": 6.184}, "sites": [["Rh", "4a", 0, 0, 0], ["Cu", "4b", 0.5, 0.5, 0.5], ["Zn", "4c", 0.25, 0.25, 0.25], ["In", "4d", 0.75, 0.75, 0.75]], "relaxed_in": "r²SCAN", "starting_structure": "a calculated one from the Alexandria database"}, "ground_state": {"method": "r²SCAN", "program": "our DFT code", "energy_above_hull_meV_per_atom": 110, "magnetic_order": "none"}, "notes_on_the_results": {"notes": ["Within 1.5 eV of the Fermi level the density of states, per eV and atom and averaged over about 0.1 eV, is highest (0.96) at the lower end of that range. Within 1.5 eV of the Fermi level it is lowest (0.23) at the upper end of that range."]}, "run_times": {"this_property": ["Our DFT code, r²SCAN single point with density of states (4 atoms, 10×10×10 k-mesh, 18×18×18 k-mesh for the density of states): 23 s on 4 vCPUs (Intel Xeon)."]}}